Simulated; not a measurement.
{"series": "Core levels of the products of the adsorption of SiMe3Cl on metals with adsorbed O", "what_changes": "the metal, with its usual cover of O", "about": "These values are gathered from the members' own records, and the series may have further members that aren't given here. A pair of members is compared in the methods that have both. The methods disagree on it if two put it in opposite orders, each by more than any stated margin, and it's otherwise too close to tell if one is within that margin. Signs are counted likewise. A percentage is null where the mean size is within the margin. Agreement between methods doesn't show that they're right.", "quantities": [{"quantity": "Si 2p3/2 binding energy from the Fermi level, in eV", "methods_and_checks": ["Plane-wave PAW DFT in VASP 6.6.1, as the difference of total energies with and without a core hole, corrected on a surface for the hole's periodic images. Each functional takes the same structure, which r²SCAN+rVV10 in our DFT code relaxed, mostly from a learned potential's proposal. Each element's binding energies are tied to one measured line, so the functionals' agreement on their size shows little, and it's their changes between members that test them. The runs have a frozen core, and on our test molecules r²SCAN's 2p shifts of Al, Si, P and S were on average 6 to 7% larger than all-electron PySCF's, by up to 0.6 eV, and some metals' were off by as large a share or more. A small shift whose initial- and final-state parts nearly cancel can be off by a larger one. A member with unlike atoms of an element gives the sort that its note names. Unless the quantity names an element, that atom can be of another element from one member to the next, as the one that binds comes first. Outside metals each face has its own zero, its vacuum level, so a change of binding energy between faces includes that of their potentials, and spectra wouldn't show it as it stands. Members can differ in their site and coverage, and their own records have the known errors."], "members": [{"member": "Mo(110), with half a layer of O in threefold hollows (2×1)", "note": "2p3/2 of Si in C3H9Si, bonded to 3 C, and to O of the surface; its sort is unchecked against measurements", "r²SCAN": 100.83, "RPBE": 100.87, "PBEsol": 100.8}, {"member": "Ru(0001), with a quarter layer of O in hcp hollows (2×2)", "note": "2p3/2 of Si in C3H9Si, bonded to 3 C, and to O of the surface; its sort is unchecked against measurements", "r²SCAN": 100.4, "RPBE": 100.45, "PBEsol": 100.38}, {"member": "W(110), with half a layer of O in threefold hollows (2×1)", "note": "2p3/2 of Si in C3H9Si, bonded to 3 C, and to O of the surface; its sort is unchecked against measurements", "r²SCAN": 101.01, "RPBE": 101.04, "PBEsol": 100.96}, {"member": "Ir(111), with a quarter layer of O in fcc hollows (2×2)", "note": "2p3/2 of Si in C3H9Si, bonded to 3 C, and to O of the surface; its sort is unchecked against measurements", "r²SCAN": 100.13, "RPBE": 100.21, "PBEsol": 100.14}, {"member": "Pt(111), with a quarter layer of O in fcc hollows (2×2)", "note": "2p3/2 of Si in C3H9Si, bonded to 3 C, and to O of the surface; its sort is unchecked against measurements", "r²SCAN": 99.98, "RPBE": 100.06, "PBEsol": 99.98}], "agreement": {"margin": 0.1, "all methods": {"on_each_member's_sign": {"agree": 5, "disagree": 0}, "on_each_pair's_order": {"agree": 10, "disagree": 0}}, "RPBE against r²SCAN": {"on_each_member's_sign": {"agree": 5, "disagree": 0}, "on_each_pair's_order": {"agree": 10, "disagree": 0}, "mean_difference": 0.056, "mean_absolute_difference_as_percent_of_the_mean_size": 0.1, "mean_absolute_difference_in_changes_between_members_as_percent_of_their_mean_size": 5.1}, "PBEsol against r²SCAN": {"on_each_member's_sign": {"agree": 5, "disagree": 0}, "on_each_pair's_order": {"agree": 10, "disagree": 0}, "mean_difference": -0.018, "mean_absolute_difference_as_percent_of_the_mean_size": 0.0, "mean_absolute_difference_in_changes_between_members_as_percent_of_their_mean_size": 5.4}}}, {"quantity": "shift from free SiMe3Cl's Si bonded to 3 C and Cl, in eV", "methods_and_checks": ["Plane-wave PAW DFT in VASP 6.6.1, as the difference of total energies with and without a core hole, corrected on a surface for the hole's periodic images. Each functional takes the same structure, which r²SCAN+rVV10 in our DFT code relaxed, mostly from a learned potential's proposal. Each element's binding energies are tied to one measured line, so the functionals' agreement on their size shows little, and it's their changes between members that test them. The runs have a frozen core, and on our test molecules r²SCAN's 2p shifts of Al, Si, P and S were on average 6 to 7% larger than all-electron PySCF's, by up to 0.6 eV, and some metals' were off by as large a share or more. A small shift whose initial- and final-state parts nearly cancel can be off by a larger one. A member with unlike atoms of an element gives the sort that its note names. Unless the quantity names an element, that atom can be of another element from one member to the next, as the one that binds comes first. Outside metals each face has its own zero, its vacuum level, so a change of binding energy between faces includes that of their potentials, and spectra wouldn't show it as it stands. Members can differ in their site and coverage, and their own records have the known errors."], "members": [{"member": "Mo(110), with half a layer of O in threefold hollows (2×1)", "note": "2p3/2 of Si in C3H9Si, bonded to 3 C, and to O of the surface; counted from free SiMe3Cl's Si bonded to 3 C and Cl; its sort is unchecked against measurements", "r²SCAN": -0.99, "RPBE": -1.04, "PBEsol": -0.94}, {"member": "Ru(0001), with a quarter layer of O in hcp hollows (2×2)", "note": "2p3/2 of Si in C3H9Si, bonded to 3 C, and to O of the surface; counted from free SiMe3Cl's Si bonded to 3 C and Cl; its sort is unchecked against measurements", "r²SCAN": -1.3, "RPBE": -1.34, "PBEsol": -1.21}, {"member": "W(110), with half a layer of O in threefold hollows (2×1)", "note": "2p3/2 of Si in C3H9Si, bonded to 3 C, and to O of the surface; counted from free SiMe3Cl's Si bonded to 3 C and Cl; its sort is unchecked against measurements", "r²SCAN": -0.82, "RPBE": -0.9, "PBEsol": -0.79}, {"member": "Ir(111), with a quarter layer of O in fcc hollows (2×2)", "note": "2p3/2 of Si in C3H9Si, bonded to 3 C, and to O of the surface; counted from free SiMe3Cl's Si bonded to 3 C and Cl; its sort is unchecked against measurements", "r²SCAN": -1.07, "RPBE": -1.13, "PBEsol": -1.02}, {"member": "Pt(111), with a quarter layer of O in fcc hollows (2×2)", "note": "2p3/2 of Si in C3H9Si, bonded to 3 C, and to O of the surface; counted from free SiMe3Cl's Si bonded to 3 C and Cl; its sort is unchecked against measurements", "r²SCAN": -1.07, "RPBE": -1.19, "PBEsol": -1.07}], "agreement": {"margin": 0.1, "all methods": {"on_each_member's_sign": {"agree": 5, "disagree": 0}, "on_each_pair's_order": {"agree": 7, "disagree": 0, "too_close_to_tell": 3}}, "RPBE against r²SCAN": {"on_each_member's_sign": {"agree": 5, "disagree": 0}, "on_each_pair's_order": {"agree": 7, "disagree": 0, "too_close_to_tell": 3}, "mean_difference": -0.07, "mean_absolute_difference_as_percent_of_the_mean_size": 6.7, "mean_absolute_difference_in_changes_between_members_as_percent_of_their_mean_size": 18.3}, "PBEsol against r²SCAN": {"on_each_member's_sign": {"agree": 5, "disagree": 0}, "on_each_pair's_order": {"agree": 7, "disagree": 0, "too_close_to_tell": 3}, "mean_difference": 0.044, "mean_absolute_difference_as_percent_of_the_mean_size": 4.2, "mean_absolute_difference_in_changes_between_members_as_percent_of_their_mean_size": 19.2}}}, {"quantity": "Cl 2p3/2 binding energy from the Fermi level, in eV", "methods_and_checks": ["Plane-wave PAW DFT in VASP 6.6.1, as the difference of total energies with and without a core hole, corrected on a surface for the hole's periodic images. Each functional takes the same structure, which r²SCAN+rVV10 in our DFT code relaxed, mostly from a learned potential's proposal. Each element's binding energies are tied to one measured line, so the functionals' agreement on their size shows little, and it's their changes between members that test them. The runs have a frozen core, and on our test molecules r²SCAN's 2p shifts of Al, Si, P and S were on average 6 to 7% larger than all-electron PySCF's, by up to 0.6 eV, and some metals' were off by as large a share or more. A small shift whose initial- and final-state parts nearly cancel can be off by a larger one. A member with unlike atoms of an element gives the sort that its note names. Unless the quantity names an element, that atom can be of another element from one member to the next, as the one that binds comes first. Outside metals each face has its own zero, its vacuum level, so a change of binding energy between faces includes that of their potentials, and spectra wouldn't show it as it stands. Members can differ in their site and coverage, and their own records have the known errors."], "members": [{"member": "Mo(110), with half a layer of O in threefold hollows (2×1)", "note": "2p3/2 of Cl, bonded to 3 Mo of the surface; its sort is unchecked against measurements", "r²SCAN": 198.94, "RPBE": 199.0, "PBEsol": 199.05}, {"member": "Ru(0001), with a quarter layer of O in hcp hollows (2×2)", "note": "2p3/2 of Cl, bonded to 3 Ru of the surface; its sort is unchecked against measurements", "r²SCAN": 198.55, "RPBE": 198.62, "PBEsol": 198.68}, {"member": "W(110), with half a layer of O in threefold hollows (2×1)", "note": "2p3/2 of Cl, bonded to 3 W of the surface; its sort is unchecked against measurements", "r²SCAN": 199.2, "RPBE": 199.26, "PBEsol": 199.29}, {"member": "Ir(111), with a quarter layer of O in fcc hollows (2×2)", "note": "2p3/2 of Cl, bonded to Ir of the surface; its sort is unchecked against measurements", "r²SCAN": 197.03, "RPBE": 197.17, "PBEsol": 197.21}, {"member": "Pt(111), with a quarter layer of O in fcc hollows (2×2)", "note": "2p3/2 of Cl, bonded to Pt of the surface; its sort is unchecked against measurements", "r²SCAN": 196.78, "RPBE": 196.9, "PBEsol": 196.94}], "agreement": {"margin": 0.1, "all methods": {"on_each_member's_sign": {"agree": 5, "disagree": 0}, "on_each_pair's_order": {"agree": 10, "disagree": 0}}, "RPBE against r²SCAN": {"on_each_member's_sign": {"agree": 5, "disagree": 0}, "on_each_pair's_order": {"agree": 10, "disagree": 0}, "mean_difference": 0.09, "mean_absolute_difference_as_percent_of_the_mean_size": 0.0, "mean_absolute_difference_in_changes_between_members_as_percent_of_their_mean_size": 3.3}, "PBEsol against r²SCAN": {"on_each_member's_sign": {"agree": 5, "disagree": 0}, "on_each_pair's_order": {"agree": 10, "disagree": 0}, "mean_difference": 0.134, "mean_absolute_difference_as_percent_of_the_mean_size": 0.1, "mean_absolute_difference_in_changes_between_members_as_percent_of_their_mean_size": 3.4}}}, {"quantity": "shift from free SiMe3Cl's Cl bonded to Si, in eV", "methods_and_checks": ["Plane-wave PAW DFT in VASP 6.6.1, as the difference of total energies with and without a core hole, corrected on a surface for the hole's periodic images. Each functional takes the same structure, which r²SCAN+rVV10 in our DFT code relaxed, mostly from a learned potential's proposal. Each element's binding energies are tied to one measured line, so the functionals' agreement on their size shows little, and it's their changes between members that test them. The runs have a frozen core, and on our test molecules r²SCAN's 2p shifts of Al, Si, P and S were on average 6 to 7% larger than all-electron PySCF's, by up to 0.6 eV, and some metals' were off by as large a share or more. A small shift whose initial- and final-state parts nearly cancel can be off by a larger one. A member with unlike atoms of an element gives the sort that its note names. Unless the quantity names an element, that atom can be of another element from one member to the next, as the one that binds comes first. Outside metals each face has its own zero, its vacuum level, so a change of binding energy between faces includes that of their potentials, and spectra wouldn't show it as it stands. Members can differ in their site and coverage, and their own records have the known errors."], "members": [{"member": "Mo(110), with half a layer of O in threefold hollows (2×1)", "note": "2p3/2 of Cl, bonded to 3 Mo of the surface; counted from free SiMe3Cl's Cl bonded to Si; its sort is unchecked against measurements", "r²SCAN": -1.28, "RPBE": -1.36, "PBEsol": -1.12}, {"member": "Ru(0001), with a quarter layer of O in hcp hollows (2×2)", "note": "2p3/2 of Cl, bonded to 3 Ru of the surface; counted from free SiMe3Cl's Cl bonded to Si; its sort is unchecked against measurements", "r²SCAN": -1.56, "RPBE": -1.61, "PBEsol": -1.34}, {"member": "W(110), with half a layer of O in threefold hollows (2×1)", "note": "2p3/2 of Cl, bonded to 3 W of the surface; counted from free SiMe3Cl's Cl bonded to Si; its sort is unchecked against measurements", "r²SCAN": -1.04, "RPBE": -1.13, "PBEsol": -0.89}, {"member": "Ir(111), with a quarter layer of O in fcc hollows (2×2)", "note": "2p3/2 of Cl, bonded to Ir of the surface; counted from free SiMe3Cl's Cl bonded to Si; its sort is unchecked against measurements", "r²SCAN": -2.58, "RPBE": -2.62, "PBEsol": -2.37}, {"member": "Pt(111), with a quarter layer of O in fcc hollows (2×2)", "note": "2p3/2 of Cl, bonded to Pt of the surface; counted from free SiMe3Cl's Cl bonded to Si; its sort is unchecked against measurements", "r²SCAN": -2.67, "RPBE": -2.8, "PBEsol": -2.53}], "agreement": {"margin": 0.1, "all methods": {"on_each_member's_sign": {"agree": 5, "disagree": 0}, "on_each_pair's_order": {"agree": 9, "disagree": 0, "too_close_to_tell": 1}}, "RPBE against r²SCAN": {"on_each_member's_sign": {"agree": 5, "disagree": 0}, "on_each_pair's_order": {"agree": 9, "disagree": 0, "too_close_to_tell": 1}, "mean_difference": -0.078, "mean_absolute_difference_as_percent_of_the_mean_size": 4.3, "mean_absolute_difference_in_changes_between_members_as_percent_of_their_mean_size": 4.8}, "PBEsol against r²SCAN": {"on_each_member's_sign": {"agree": 5, "disagree": 0}, "on_each_pair's_order": {"agree": 9, "disagree": 0, "too_close_to_tell": 1}, "mean_difference": 0.176, "mean_absolute_difference_as_percent_of_the_mean_size": 9.6, "mean_absolute_difference_in_changes_between_members_as_percent_of_their_mean_size": 4.8}}}, {"quantity": "C 1s binding energy from the Fermi level, in eV", "methods_and_checks": ["Plane-wave PAW DFT in VASP 6.6.1, as the difference of total energies with and without a core hole, corrected on a surface for the hole's periodic images. Each functional takes the same structure, which r²SCAN+rVV10 in our DFT code relaxed, mostly from a learned potential's proposal. Each element's binding energies are tied to one measured line, so the functionals' agreement on their size shows little, and it's their changes between members that test them. The runs have a frozen core, and on our test molecules r²SCAN's 2p shifts of Al, Si, P and S were on average 6 to 7% larger than all-electron PySCF's, by up to 0.6 eV, and some metals' were off by as large a share or more. A small shift whose initial- and final-state parts nearly cancel can be off by a larger one. A member with unlike atoms of an element gives the sort that its note names. Unless the quantity names an element, that atom can be of another element from one member to the next, as the one that binds comes first. Outside metals each face has its own zero, its vacuum level, so a change of binding energy between faces includes that of their potentials, and spectra wouldn't show it as it stands. Members can differ in their site and coverage, and their own records have the known errors."], "members": [{"member": "Mo(110), with half a layer of O in threefold hollows (2×1)", "note": "1s of C in C3H9Si, bonded to 3 H and Si; its sort is unchecked against measurements", "r²SCAN": 284.02, "RPBE": 284.12, "PBEsol": 284.03}, {"member": "Ru(0001), with a quarter layer of O in hcp hollows (2×2)", "note": "1s of C in C3H9Si, bonded to 3 H and Si; its sort is unchecked against measurements", "r²SCAN": 283.82, "RPBE": 283.95, "PBEsol": 283.85}, {"member": "W(110), with half a layer of O in threefold hollows (2×1)", "note": "1s of C in C3H9Si, bonded to 3 H and Si; its sort is unchecked against measurements", "r²SCAN": 284.11, "RPBE": 284.23, "PBEsol": 284.13}, {"member": "Ir(111), with a quarter layer of O in fcc hollows (2×2)", "note": "1s of C in C3H9Si, bonded to 3 H and Si; its sort is unchecked against measurements", "r²SCAN": 283.32, "RPBE": 283.49, "PBEsol": 283.38}, {"member": "Pt(111), with a quarter layer of O in fcc hollows (2×2)", "note": "1s of C in C3H9Si, bonded to 3 H and Si; its sort is unchecked against measurements", "r²SCAN": 283.17, "RPBE": 283.34, "PBEsol": 283.24}], "agreement": {"margin": 0.1, "all methods": {"on_each_member's_sign": {"agree": 5, "disagree": 0}, "on_each_pair's_order": {"agree": 9, "disagree": 0, "too_close_to_tell": 1}}, "RPBE against r²SCAN": {"on_each_member's_sign": {"agree": 5, "disagree": 0}, "on_each_pair's_order": {"agree": 9, "disagree": 0, "too_close_to_tell": 1}, "mean_difference": 0.138, "mean_absolute_difference_as_percent_of_the_mean_size": 0.0, "mean_absolute_difference_in_changes_between_members_as_percent_of_their_mean_size": 7.4}, "PBEsol against r²SCAN": {"on_each_member's_sign": {"agree": 5, "disagree": 0}, "on_each_pair's_order": {"agree": 9, "disagree": 0, "too_close_to_tell": 1}, "mean_difference": 0.038, "mean_absolute_difference_as_percent_of_the_mean_size": 0.0, "mean_absolute_difference_in_changes_between_members_as_percent_of_their_mean_size": 6.2}}}, {"quantity": "shift from free SiMe3Cl's C bonded to 3 H and Si, in eV", "methods_and_checks": ["Plane-wave PAW DFT in VASP 6.6.1, as the difference of total energies with and without a core hole, corrected on a surface for the hole's periodic images. Each functional takes the same structure, which r²SCAN+rVV10 in our DFT code relaxed, mostly from a learned potential's proposal. Each element's binding energies are tied to one measured line, so the functionals' agreement on their size shows little, and it's their changes between members that test them. The runs have a frozen core, and on our test molecules r²SCAN's 2p shifts of Al, Si, P and S were on average 6 to 7% larger than all-electron PySCF's, by up to 0.6 eV, and some metals' were off by as large a share or more. A small shift whose initial- and final-state parts nearly cancel can be off by a larger one. A member with unlike atoms of an element gives the sort that its note names. Unless the quantity names an element, that atom can be of another element from one member to the next, as the one that binds comes first. Outside metals each face has its own zero, its vacuum level, so a change of binding energy between faces includes that of their potentials, and spectra wouldn't show it as it stands. Members can differ in their site and coverage, and their own records have the known errors."], "members": [{"member": "Mo(110), with half a layer of O in threefold hollows (2×1)", "note": "1s of C in C3H9Si, bonded to 3 H and Si; counted from free SiMe3Cl's C bonded to 3 H and Si; its sort is unchecked against measurements", "r²SCAN": -1.03, "RPBE": -1.09, "PBEsol": -1.01}, {"member": "Ru(0001), with a quarter layer of O in hcp hollows (2×2)", "note": "1s of C in C3H9Si, bonded to 3 H and Si; counted from free SiMe3Cl's C bonded to 3 H and Si; its sort is unchecked against measurements", "r²SCAN": -1.11, "RPBE": -1.14, "PBEsol": -1.04}, {"member": "W(110), with half a layer of O in threefold hollows (2×1)", "note": "1s of C in C3H9Si, bonded to 3 H and Si; counted from free SiMe3Cl's C bonded to 3 H and Si; its sort is unchecked against measurements", "r²SCAN": -0.95, "RPBE": -1.01, "PBEsol": -0.92}, {"member": "Ir(111), with a quarter layer of O in fcc hollows (2×2)", "note": "1s of C in C3H9Si, bonded to 3 H and Si; counted from free SiMe3Cl's C bonded to 3 H and Si; its sort is unchecked against measurements", "r²SCAN": -1.12, "RPBE": -1.16, "PBEsol": -1.08}, {"member": "Pt(111), with a quarter layer of O in fcc hollows (2×2)", "note": "1s of C in C3H9Si, bonded to 3 H and Si; counted from free SiMe3Cl's C bonded to 3 H and Si; its sort is unchecked against measurements", "r²SCAN": -1.11, "RPBE": -1.2, "PBEsol": -1.11}], "agreement": {"margin": 0.1, "all methods": {"on_each_member's_sign": {"agree": 5, "disagree": 0}, "on_each_pair's_order": {"agree": 3, "disagree": 0, "too_close_to_tell": 7}}, "RPBE against r²SCAN": {"on_each_member's_sign": {"agree": 5, "disagree": 0}, "on_each_pair's_order": {"agree": 3, "disagree": 0, "too_close_to_tell": 7}, "mean_difference": -0.056, "mean_absolute_difference_as_percent_of_the_mean_size": 5.3, "mean_absolute_difference_in_changes_between_members_as_percent_of_their_mean_size": null}, "PBEsol against r²SCAN": {"on_each_member's_sign": {"agree": 5, "disagree": 0}, "on_each_pair's_order": {"agree": 3, "disagree": 0, "too_close_to_tell": 7}, "mean_difference": 0.032, "mean_absolute_difference_as_percent_of_the_mean_size": 3.0, "mean_absolute_difference_in_changes_between_members_as_percent_of_their_mean_size": null}}}, {"quantity": "shift from the substrate's own line, of a surface atom that the species has changed, in eV", "methods_and_checks": ["Plane-wave PAW DFT in VASP 6.6.1, as the difference of total energies with and without a core hole, corrected on a surface for the hole's periodic images. Each functional takes the same structure, which r²SCAN+rVV10 in our DFT code relaxed, mostly from a learned potential's proposal. Each element's binding energies are tied to one measured line, so the functionals' agreement on their size shows little, and it's their changes between members that test them. The runs have a frozen core, and on our test molecules r²SCAN's 2p shifts of Al, Si, P and S were on average 6 to 7% larger than all-electron PySCF's, by up to 0.6 eV, and some metals' were off by as large a share or more. A small shift whose initial- and final-state parts nearly cancel can be off by a larger one. A member with unlike atoms of an element gives the sort that its note names. Unless the quantity names an element, that atom can be of another element from one member to the next, as the one that binds comes first. Outside metals each face has its own zero, its vacuum level, so a change of binding energy between faces includes that of their potentials, and spectra wouldn't show it as it stands. Members can differ in their site and coverage, and their own records have the known errors."], "members": [{"member": "Mo(110), with half a layer of O in threefold hollows (2×1)", "note": "3d5/2 of surface Mo bonded to O and 10 Mo, and to Cl of the species; its sort is unchecked against measurements", "r²SCAN": 0.14, "RPBE": 0.1, "PBEsol": 0.11}, {"member": "Ru(0001), with a quarter layer of O in hcp hollows (2×2)", "note": "3d5/2 of surface Ru bonded to 9 Ru, and to Cl of the species; its sort is unchecked against measurements", "r²SCAN": -0.36, "RPBE": -0.34, "PBEsol": -0.31}, {"member": "W(110), with half a layer of O in threefold hollows (2×1)", "note": "4f7/2 of surface W bonded to O and 10 W, and to Cl of the species; its sort is unchecked against measurements", "r²SCAN": 0.17, "RPBE": 0.15, "PBEsol": 0.15}, {"member": "Ir(111), with a quarter layer of O in fcc hollows (2×2)", "note": "4f7/2 of surface Ir bonded to 9 Ir, and to Cl of the species; its sort is unchecked against measurements", "r²SCAN": -0.25, "RPBE": -0.24, "PBEsol": -0.22}, {"member": "Pt(111), with a quarter layer of O in fcc hollows (2×2)", "note": "4f7/2 of surface Pt bonded to 9 Pt, and to Cl of the species; its sort is unchecked against measurements", "r²SCAN": 0.19, "RPBE": 0.14, "PBEsol": 0.13}], "agreement": {"margin": 0.1, "all methods": {"on_each_member's_sign": {"agree": 4, "disagree": 0, "too_close_to_tell": 1}, "on_each_pair's_order": {"agree": 6, "disagree": 0, "too_close_to_tell": 4}}, "RPBE against r²SCAN": {"on_each_member's_sign": {"agree": 4, "disagree": 0, "too_close_to_tell": 1}, "on_each_pair's_order": {"agree": 6, "disagree": 0, "too_close_to_tell": 4}, "mean_difference": -0.016, "mean_absolute_difference_as_percent_of_the_mean_size": 12.6, "mean_absolute_difference_in_changes_between_members_as_percent_of_their_mean_size": 12.5}, "PBEsol against r²SCAN": {"on_each_member's_sign": {"agree": 5, "disagree": 0}, "on_each_pair's_order": {"agree": 6, "disagree": 0, "too_close_to_tell": 4}, "mean_difference": -0.006, "mean_absolute_difference_as_percent_of_the_mean_size": 17.1, "mean_absolute_difference_in_changes_between_members_as_percent_of_their_mean_size": 18.4}}}]}